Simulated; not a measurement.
{"formula": "Ca2Au2Ga", "space_group": "C2/m", "property": "optical response and colour of a metal", "method": {"name": "r²SCAN", "program": "dft", "known_error": "In our tests on 21 metals, its reflectance near 633 nm missed the measured one by 4 percentage points in the median, but by 19 to 28 in copper, TiN and AuAl₂, and in an earlier test by 38 in VN."}, "notes": ["The spectrum is that of independent particles, without local fields or spin–orbit coupling. The free electrons' damping isn't calculated, but taken as 0.1 eV. The transitions between bands are smeared by 0.1 eV, and their lifetimes, which would smooth peaks and dips, are left out.", "A reflectance is a flat surface's at normal incidence, and the colour is that of its mirror reflection in daylight. They and ε are means over polarisations. The film is free-standing and has that mean ε, and the sunlight is AM1.5G. The sphere is far smaller than the wavelength, and a value for a range is a mean over photon energy.", "r²SCAN puts the filled d bands of Au too high, so any transitions from them begin too low, in a true metal by some tenths of an eV.", "The lowest plasmon is taken as the first energy at which ε₁ rises through zero with an ε₂ under 2, or under 5 if that zero is sharp. The strongest peak of energy loss can lie far higher."], "values": {"unscreened_plasma_energy_of_free_electrons_eV": 3.42, "least_unscreened_plasma_energy_over_polarisations_eV": 2.6, "polarisation_of_plasmon_and_onset": "in the direction in which the crystal conducts best", "lowest_plasmon_eV": 3.85, "interband_onset_eV": null, "width_of_clear_window_above_plasmon_eV": 0.0, "reflectance_percent": {"450 nm": 52, "550 nm": 59, "633 nm": 63, "650 nm": 63}, "permittivity_at_633_nm": {"ε1": -8.2, "ε2": 14}, "interband_ε2": {"0.5 eV": 94, "0.75 eV": 56, "1 eV": 34, "1.25 eV": 21, "1.5 eV": 18, "2 eV": 13, "3 eV": 7.5, "5 eV": 5.5}, "plasmonic_quality_−ε1/ε2_at_633_nm": 0.6, "colour_CIELAB": {"L*": 82, "a*": 0, "b*": 7, "C*": 7}, "sunlight_absorbed_by_an_opaque_piece_percent": 35, "daylight_through_a_10_nm_film_percent": 36, "width_of_hyperbolic_range_eV": 0.0, "absorption_of_a_small_sphere_in_water_um2_per_um3": {"400 to 700 nm": 28, "700 to 1350 nm": 5.5}, "mean_interband_ε2_from_800_to_2500_nm": 40}, "structure": {"cell": {"a": 10.92, "b": 4.429, "c": 10.853, "beta": 117.61}, "sites": [["Ca", "4i", 0.005, 0, 0.3354], ["Ca", "4i", 0.1902, 0, 0.1092], ["Au", "4i", 0.3503, 0, 0.4312], ["Au", "4i", 0.4802, 0, 0.1199], ["Ga", "4i", 0.2823, 0, 0.646]], "relaxed_in": "r²SCAN", "starting_structure": "a calculated one from the Alexandria database"}, "ground_state": {"method": "r²SCAN", "program": "dft", "energy_above_hull_meV_per_atom": 49, "magnetic_order": "none"}, "notes_on_the_results": {"notes": ["The free electrons' plasma energy is 3.42 eV (4.1 along b, 3.5 nearly perpendicular to the ab plane and 2.6 at 9° from a). The plasmon is given for light polarised in the direction in which the crystal conducts best. With the transitions between bands, the lowest plasmon lies at 3.85 eV, where that polarisation's ε₁ rises through zero and ε₂, with the free electrons' part, is 2.7. With such a loss a zero counts only if its width is under a fifth of its energy, and this one's width is 0.76 eV.", "Up to 8 eV, the mean ε₂ of the transitions between bands has a local peak of 5.5 at 5.0 eV. For light polarised in the direction in which the crystal conducts best, the ε₂ of the transitions between bands is already over 1 at 0.3 eV, the lowest energy that is looked at, so no onset is given. It is over 1 at the plasmon, so no clear window, in which it would stay under 1, opens there.", "At 633 nm, depending on the polarisation, the reflectance runs from 61 to 65%, a contrast of 4 points.", "Between 0.5 and 5 eV, a small sphere of it in water absorbs with its most prominent peak at 3.60 eV, where its cross-section for each volume is 93 μm² per μm³ and ε is −2.7 + 3.0i for the polarisation that absorbs most. The sphere's plasmon needs ε₁ near −3.5 and a small ε₂.", "From 4.87 eV to 5.46 eV, ε₁ is negative for one polarisation and positive for another, and that is the widest of several such stretches. But to count as hyperbolic it has to be larger in size than ε₂ in both, and no such range is 0.05 eV wide. Within that stretch it comes nearest at 5.36 eV, where ε is −0.65 + 6.2i at 12° from a and 0.10 + 4.4i at 16° from c."]}, "run_times": {"this_property": ["r²SCAN single point with independent-particle optics (10 atoms, 288 k-points, 144-point k-mesh for the optics, 159 bands, k·p interpolation between the k-points): 44 s on 16 vCPUs (AMD EPYC)."]}}